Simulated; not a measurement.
{"formula": "LaY3Se6", "space_group": "P2_1/m", "property": "barrier to an atom's migration", "of": {"atom": "Se", "mechanism": "interstitial", "path": "the easiest"}, "method": {"name": "HSE06 in a supercell, on paths from nudged elastic bands in the learned potential PET-MAD", "program": "The DFT code, with UPET 0.3.1 and ASE 3.30 for the paths", "known_error": "In our tests on 21 barriers of charged defects in insulators, nearly all of them vacancies, HSE06 missed the measured one by 0.16 eV on average and was too low in 17, where r²SCAN missed by 0.13 eV; none of those defects was neutral."}, "notes": ["The barrier is the least energy, above the lowest form of one isolated interstitial, at which the hops that were found join into an endless path. The energy to make the interstitial, its binding to other defects, and zero-point motion are left out.", "The supercell has 60 atoms and repeats every 11.6 Å, with the crystal's lattice held. The supercell is neutral, but its interstitial may pass charge to the crystal's bands, and a real one may be charged. The lattice is r²SCAN+rVV10's, and HSE06's own could give another barrier. Nothing is added to HSE06 for the dispersion forces that the ground state's method has.", "The potential's own figures, the hops' lengths and the size corrections come from structures that the learned potential PET-MAD relaxed and DFT didn't. The potential was trained on r²SCAN.", "Each energy has its own size correction, for the strain between the defect and its periodic copies, which the potential finds in a cell of 240 atoms.", "HSE06 samples the supercell's whole zone with one special k-point.", "For such a defect a potential can be much farther from DFT than for a simple ion in a salt.", "An element's sites are numbered in the order in which the structure lists them.", "The search follows a limited number of forms and hops, and can miss a lower path.", "Fixed settings of the search for hops, unless a run says otherwise: BFGS relaxes the defect's forms to 0.015 eV/Å or for 150 steps, whichever comes first. Each hop is first relaxed halfway along, in up to 5 of the roomiest ways past the atoms in between. Only hops that may bear on a barrier, and a few more, get a band, by one of those ways. Another way gets one only if its middle lies below that band's top, so a lower way can be missed. A band starts with 5 to 9 images between its ends, and has springs of 1 eV/Å² and the improved tangent. FIRE moves it to 0.3 eV/Å or for 25 steps, and then, with its top image climbing and looser limits for the others, to 0.04 eV/Å or for 80 steps. A band that passes a resting place is split there. A top image that hasn't settled is then moved on its own, by BFGS. A hop is given up if its ends relax to other places, if over 0.12 eV/Å is left on its top image, or if an atom jumps over 2.2 Å between images. In a larger cell BFGS relaxes each form and saddle to 0.01 eV/Å or for 110 steps, with a saddle kept from moving along its unstable mode, or along its band if none is found. It counts as lost there if its fastest atom's distance to one of its 4 nearest neighbours changes by over 0.3 Å. Any band still running 120 minutes into the search is stopped, and so is any relaxation at 180 minutes.", "Fixed settings of the denser bands in PET-MAD: up to 12 hops that still have no saddle, and may decide the easiest path or the barrier that was asked for, get such bands from two starts, and keep the lower. Those have 7 to 35 images between their ends, whatever number the run has set, and springs of 5 eV/Å². FIRE moves them whole for up to 250 steps, and only then do their top images climb, by BFGS. They are given up 220 minutes into the search, and in this potential the search's other two limits on time are 180 minutes longer than usual.", "Fixed settings of DFT's correction of a hop: it takes up to 10 quasi-Newton steps, which start from the potential's force constants and move no atom over 0.2 Å. They end once the next is predicted to change the energy by under 0.02 eV, or 0.06 after the last that is allowed, and that change is added. A saddle whose first forces reach 0.15 eV/Å (rms) is also tested by a step off it, if any step is left. HSE06 takes its own such steps after the semilocal functional's, from that one's geometry and force constants wherever it has settled the cell."], "caution": "The crystal's structure or ground state is in some doubt; see the notes after the results.", "structure": {"cell": {"a": 11.585, "b": 4.147, "c": 11.878, "beta": 109.15}, "sites": [["La", "2e", 0.0496, 0.25, 0.196], ["Y", "2e", 0.1597, 0.25, 0.5868], ["Y", "2e", 0.4422, 0.25, 0.3339], ["Y", "2e", 0.6799, 0.25, 1], ["Se", "2e", 0.1195, 0.25, 0.9646], ["Se", "2e", 0.3917, 0.25, 0.5567], ["Se", "2e", 0.4813, 0.25, 0.1141], ["Se", "2e", 0.7342, 0.25, 0.7712], ["Se", "2e", 0.8024, 0.25, 0.2501], ["Se", "2e", 0.9163, 0.25, 0.5931]], "relaxed_in": "r²SCAN+rVV10", "starting_structure": "a calculated one from the Alexandria database"}, "values": {"barrier_eV": 0.53, "path_crosses_the_crystal": "along b", "hops_calculated_in_DFT": [{"between": "form B and form B", "atoms_move_by_Å": [1.75, 1.4, 1.39], "saddle_above_the_lowest_form_eV": 0.53}, {"between": "form A and form B", "atoms_move_by_Å": [2.0, 1.4, 1.13], "saddle_above_the_lowest_form_eV": 0.54}], "neighbours_of_the_atom_that_moves_farthest": {"at_the_limiting_saddle": "1 Y at 2.75 Å and 2 Se at 2.56 Å", "nearest_other_atom_there": "Y at 3.23 Å", "nearest_Y_there_had_they_not_moved": "2.73 Å"}, "size_correction_in_the_barrier_eV": -0.02, "by_the_learned_potential_alone": {"barrier_eV": 0.52, "energies_along_the_limiting_hop_without_size_correction_eV": [0.23, 0.26, 0.38, 0.54, 0.41, 0.27, 0.23], "limiting_hop_bows_by_Å": 0.2}}, "ground_state": {"method": "r²SCAN+rVV10", "program": "dft", "energy_above_hull_meV_per_atom": 0, "magnetic_order": "none"}, "notes_on_the_results": {"notes": ["As the potential relaxes it, without DFT, the interstitial can rest in several forms. Form A is a pair of Se atoms 2.37 Å apart, in place of one on a site of Se2. Form B, which is 0.20 eV higher, is a pair of Se atoms 2.39 Å apart, in place of one on a site of Se3. Form C, which is 0.45 eV higher, is at (0.33, 0.19, 0.81), with 3 Y at 2.77 to 3.11 Å and 1 Se at 2.43 Å. Form D, which is 0.44 eV higher, is a pair of Se atoms 2.41 Å apart, in place of one on a site of Se5.", "For comparison, r²SCAN+rVV10 by the DFT code puts the limiting saddle 0.47 eV above the same form of the interstitial, with the same correction for the cell's size, where HSE06 has 0.53. r²SCAN+rVV10's forces were already small for the interstitial, which it left as the potential had relaxed it.", "The interstitial and the saddle were both started with a spin, and ended with none.", "On the interstitial as the potential had relaxed it, HSE06 found forces of 0.07 eV/Å (rms), and took 1 step, which moved atoms by up to 0.07 Å. On the saddle as r²SCAN+rVV10 had relaxed it, HSE06 found forces of 0.04 eV/Å (rms), for which the change from relaxing, under 0.02 eV, was only estimated.", "Of 40 candidate hops, the potential has a finished band for 30. The search dropped 7 of the 40 beforehand, for lying over about 5 eV halfway or for sliding to another resting place. With no correction for the cell's size, it has the limiting hop's top at 0.54 eV. The lowest hops that this calculation left to the potential are one from form A to form A, in which the interstitial only turns in place, 2 atoms moving by 1.33 and 0.81 Å, with its top at 0.36 eV; one from form D to form C, in which 2 atoms move together, by 1.92 and 1.13 Å, at 0.69 eV; one from form A to form D, in which 3 atoms move together, by 1.91, 1.13 and 1.13 Å, at 0.84 eV. Those with no finished band include one from form B to form C, in which 3 atoms move, by 3.28, 2.73 and 1.40 Å, whose roughly relaxed middle lies at 1.16 eV.", "In the supercell the potential has 0.54 eV for the saddle that limits its own easiest path, and on the same structures, with no atom moved, a second potential, PET-OMat, has 0.45 eV.", "The remaining notes are on the crystal's structure and ground state.", "At its size, the gap in r²SCAN+rVV10 is typically 20 to 40% too narrow, by our tests, and can be under half the real one."]}, "run_times": {"this_property": ["HSE06 single point (20 atoms, 8 k-points): 27 s on 16 vCPUs (AMD EPYC).", "HSE06 single point, 4 runs (61 atoms, 1 k-point, spin-polarised): 63 s to 1.8 min each on 32 vCPUs (AMD EPYC), summing to 5.4 min.", "r²SCAN+rVV10 single point (20 atoms, 8 k-points): 16 s on 4 vCPUs (AMD EPYC).", "r²SCAN+rVV10 single point, 5 runs (61 atoms, 1 k-point, spin-polarised): 20 to 29 s each on 16 vCPUs (AMD EPYC), summing to 2.0 min.", "The learned potential PET-MAD, relaxations and nudged elastic bands for an interstitial's hops, then single points of the smaller cell in PET-OMat (61 atoms, at least 30 paths, minima and saddles relaxed again with 241 atoms): 2.0 h on 16 vCPUs (AMD EPYC).", "The learned potential PET-MAD, finite-difference Hessian to precondition DFT's steps, 3 runs (61 atoms): 35 to 41 s each on 4 vCPUs, summing to 1.9 min.", "Together these used 36 vCPU-hours."]}}